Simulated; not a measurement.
{"title": "Oxidant's insertion, on α-cristobalite SiO₂(101) with 4.9 single silanols per nm²: first FeCp₂ binds at O–H and loses Cp as CpH; and in this step O₃ adds across a C–C bond of the grafted group's Cp", "sort": "oxidant's insertion", "process": "Steps of this sort occur in a co-reactant's half-cycle of atomic layer deposition. These molecules and this surface are one of many combinations that were calculated for comparison, and need not be a working process.", "equation": "O–Fe(C₅H₅)* + O₃ → O–Fe(C₅H₅O₃)*", "notation": "A star marks what is bound to the surface. The atoms before a grafted atom count the surface's hydrogens that its ligands have taken, and it may be bonded to more. Cp is cyclopentadienyl.", "surface": "α-cristobalite SiO₂(101) with 4.9 single silanols per nm², carrying the product of O–H* + FeCp₂ → O–Fe(C₅H₅)* + CpH. Its Fe atom is bonded to one O and one OH of the face's own", "molecules": ["FeCp₂, bis(cyclopentadienyl)iron", "O₃, ozone"], "series": [{"series": "on α-cristobalite SiO₂(101) with 4.9 single silanols per nm²: first M(C₅H₅)₂ binds at O–H and loses Cp as CpH; and in this step O₃ adds across a C–C bond of the grafted group's Cp", "what_changes": "the central atom M", "here": "Fe"}], "method": {"slab": "The slab was cut from the bulk crystal, with two sheets of tetrahedra. Its lowest layers are held at the bulk's places, and their cut bonds are capped with H. Its top was annealed with the learned potential PET-MAD-S 1.6, and r²SCAN+rVV10 then chose among several forms. The cell has r²SCAN+rVV10's own lattice constants. For this record DFT relaxed all but the 40 held atoms of the slab's 122 (FeSi₃₂C₅H₂₀O₆₄), in a periodic cell of 12.86 by 12.86 Å at 99° (1.63 nm²) that is 27.5 Å high.", "dft": "Plane-wave PAW DFT in our DFT code, with a cutoff of 540 eV (around which the plane waves fade out), the Γ point alone, Gaussian smearing of 0.01 eV and a dipole correction. Each gas is one molecule in a box, at the same cutoff. Structures were converged on r²SCAN+rVV10's own forces, to 0.03 eV/Å unless a doubt says otherwise, by our optimiser, in which a learned potential only chooses the next point. Each energy is then a single point with a search for lower electronic states, magnetic ones included. The values in HSE06-D3(BJ), rev-vdW-DF2 and RPBE are such single points on r²SCAN+rVV10's structures, and not those methods' own minima or saddles. RPBE has no dispersion term, so can put a state that dispersion binds, as it does a large adsorbed molecule, far too high.", "search": "Paths were searched with the potential PET-MAD (PET-MAD-S 1.6, learned from r²SCAN without spin), with D3(BJ) added. From 5 choices of reacting atoms it relaxed 224 poses with the bonds half made, tried to climb from 32 of them to saddles, and drove the bonds from 20 other starts, and found 29 paths, repeats included. A second learned potential made 161 further searches for saddles and relaxed 200 poses of the adsorbed gas. The path that is given began as the second potential's proposal. 6 of the lowest paths were then tried in DFT. The record gives one that runs downhill from the gas if there is one, and otherwise the lowest, preferring those without side reactions. Each saddle has a negative curvature in DFT, and was followed down on both sides. A lower path, or another reaction altogether, may exist. Any barrier between the gas and the path's start wasn't searched for in DFT.", "zero_point_terms": "They are harmonic, from the vibrations of 12 atoms at and around the reacting bonds, with all the others held. Each is for r²SCAN+rVV10's own states, and needn't suit a method whose value is between others.", "warnings": "The optimiser's points go through the program's interface for dynamics, which can warn of a trajectory's energy whenever the search jumps to an unrelated structure. A real change of electronic state at a given structure shows against its single point, and is then listed as a doubt."}, "known_errors": ["This sort of step hasn't been checked against measurements. Where 17 of our saddles' energies from the gas were set against experiments, mostly for small molecules on silicon and metals, r²SCAN+rVV10 was off by 0.38 eV on average (70% of their mean size), and too low in 16. On the same structures the error was 0.30 eV (55%) in rev-vdW-DF2, 0.28 eV (51%) in RPBE.", "In 97 random steps of this kind, searched with one potential, a second search with twice the tries found a path more than 0.1 eV lower, or one with no barrier, in 16, where barriers averaged 0.9 eV. Three slower ones hadn't ended, and neither search can find a mechanism that wasn't among its routes.", "On our structures, mostly of non-metals, VASP's single points repeated 133 of r²SCAN+rVV10's barriers to 0.008 eV on average (1% of their mean size), and 159 reaction energies to 0.012 eV (1%). A finer k-mesh moved such values by under 0.01 eV on average (under 1%), and by 0.17 eV at most.", "Energies are electronic ones, extrapolated to no smearing, with no zero-point, thermal or entropy terms and no spin–orbit coupling. They hold for this slab and coverage, and the slab's size wasn't varied for this case."], "doubts": ["Ozone is partly a diradical, which one determinant describes poorly, so its barriers are less sure than the others'.", "Some of these results are doubtful; see the notes after them."], "reacting_bonds": {"site_and_mechanism": "across two of the ring's carbons", "bonds_to_form": ["C116–O123", "C117–O125"], "bonds_free_to_break_or_stay": ["Fe112–C116", "Fe112–C117"]}, "outcome": "One saddle was found on the path.", "values": [{"quantity": "barrier", "definition": "The energy of the saddle less that of intermediate 1.", "eV": {"r²SCAN+rVV10": 0.29, "HSE06-D3(BJ)": 0.3, "rev-vdW-DF2": 0.29, "RPBE": 0.46}, "agreement": "The slab's 3 methods with dispersion span 0.01 eV, or 3% of r²SCAN+rVV10's value.", "zero_point_term_to_add_eV": {"r²SCAN+rVV10": 0.01}}, {"quantity": "saddle's energy from the gas", "definition": "The energy of the saddle less that of the reactants apart. It's negative where the saddle lies below the gas's level.", "eV": {"r²SCAN+rVV10": -0.65, "HSE06-D3(BJ)": -0.26, "rev-vdW-DF2": -0.68, "RPBE": 0.11}, "agreement": "The slab's 3 methods with dispersion agree on the sign, and span 0.42 eV, or 65% of r²SCAN+rVV10's value. RPBE, without dispersion, has the opposite sign to r²SCAN+rVV10.", "zero_point_term_to_add_eV": {"r²SCAN+rVV10": 0.07}}, {"quantity": "reverse barrier", "definition": "The energy of the saddle less that of the path's end.", "eV": {"r²SCAN+rVV10": 0.73, "HSE06-D3(BJ)": 0.99, "rev-vdW-DF2": 0.54, "RPBE": 0.48}, "agreement": "The slab's 3 methods with dispersion span 0.45 eV, or 62% of r²SCAN+rVV10's value.", "zero_point_term_to_add_eV": {"r²SCAN+rVV10": -0.06}}, {"quantity": "adsorption energy", "definition": "The energy of the path's start less that of the reactants apart. It's negative where the gas binds. Only places near the reacting sites were searched.", "eV": {"r²SCAN+rVV10": -0.77, "HSE06-D3(BJ)": -0.26, "rev-vdW-DF2": -0.78, "RPBE": -0.25}, "agreement": "The slab's 3 methods with dispersion agree on the sign, and span 0.52 eV, or 68% of r²SCAN+rVV10's value. RPBE, without dispersion, has the same sign as r²SCAN+rVV10.", "zero_point_term_to_add_eV": {"r²SCAN+rVV10": 0.06}}, {"quantity": "reaction energy", "definition": "The energy of the path's end less that of the reactants apart. It's negative where the step releases energy. The product is the minimum in which this path ends, and may not be the lowest.", "eV": {"r²SCAN+rVV10": -1.38, "HSE06-D3(BJ)": -1.25, "rev-vdW-DF2": -1.21, "RPBE": -0.36}, "agreement": "The slab's 3 methods with dispersion agree on the sign, and span 0.17 eV, or 12% of r²SCAN+rVV10's value. RPBE, without dispersion, has the same sign as r²SCAN+rVV10.", "zero_point_term_to_add_eV": {"r²SCAN+rVV10": 0.13}}, {"quantity": "reaction energy to the lowest product found", "definition": "The same equation's energy, to the lowest product of a separate search over sites and conformers, which a learned potential proposed and DFT relaxed. No path to that product was calculated. This case's series take this value. Its route or site, before it relaxed: across two of the ring's carbons. In it Fe112 is bonded to O98, C117, C116, C113 and O104; C114 is bonded to H119, O123, C113 and C115; C115 is bonded to H120, O125, C116 and C114; O123 is bonded to O124 and C114; O125 is bonded to O124 and C115. Its total moment in r²SCAN+rVV10 is 2.0 μB, unlike that of the path's end. It's the lower of the two in r²SCAN+rVV10, but in HSE06-D3(BJ) the product of the plain reaction energy lies lower.", "eV": {"r²SCAN+rVV10": -1.54, "HSE06-D3(BJ)": -1.12, "rev-vdW-DF2": -1.65, "RPBE": -0.69}, "agreement": "The slab's 3 methods with dispersion agree on the sign, and span 0.53 eV, or 34% of r²SCAN+rVV10's value. RPBE, without dispersion, has the same sign as r²SCAN+rVV10."}], "rate_constants": {"about": "log₁₀ of rates in s⁻¹ over one saddle at one site, by harmonic transition-state theory. Each takes its method's energies, and r²SCAN+rVV10's quantum vibrations of the atoms that the zero-point terms cover, with those under 50 cm⁻¹ raised to that. The spread is that of the methods with dispersion. It isn't the whole error, since tunnelling, other paths, anharmonic motion and the other atoms' entropy are left out. None is given where a barrier is too low for the theory, or from a molecule that the method binds by under 3kT. They haven't been checked against measurements, and aren't rates of growth or etching.", "tables": [{"of": "From the gas over the saddle. It's for a free site and an ideal gas at 1 Torr, and holds while adsorbed molecules mostly desorb again. None is given where they would mostly fill the site.", "rates": [{"celsius": 100, "log10_per_second": {"r²SCAN+rVV10": null, "HSE06-D3(BJ)": 2.9, "rev-vdW-DF2": null, "RPBE": -2.1}}, {"celsius": 200, "log10_per_second": {"r²SCAN+rVV10": null, "HSE06-D3(BJ)": 2.4, "rev-vdW-DF2": null, "RPBE": -1.6}}, {"celsius": 300, "log10_per_second": {"r²SCAN+rVV10": null, "HSE06-D3(BJ)": 2.1, "rev-vdW-DF2": null, "RPBE": -1.2}}, {"celsius": 400, "log10_per_second": {"r²SCAN+rVV10": null, "HSE06-D3(BJ)": 1.9, "rev-vdW-DF2": null, "RPBE": -0.9}}]}, {"of": "From intermediate 1 over the saddle. The molecule can desorb instead, so this doesn't rank gases by how readily they react.", "rates": [{"celsius": 100, "log10_per_second": {"r²SCAN+rVV10": 8.1, "HSE06-D3(BJ)": 7.9, "rev-vdW-DF2": 8.1, "RPBE": 5.8}, "spread_in_decades": 0.2}, {"celsius": 200, "log10_per_second": {"r²SCAN+rVV10": 8.9, "HSE06-D3(BJ)": 8.8, "rev-vdW-DF2": 8.9, "RPBE": 7.1}, "spread_in_decades": 0.1}, {"celsius": 300, "log10_per_second": {"r²SCAN+rVV10": 9.5, "HSE06-D3(BJ)": 9.3, "rev-vdW-DF2": 9.5, "RPBE": 8.0}, "spread_in_decades": 0.2}, {"celsius": 400, "log10_per_second": {"r²SCAN+rVV10": 9.8, "HSE06-D3(BJ)": 9.7, "rev-vdW-DF2": 9.8, "RPBE": 8.6}, "spread_in_decades": 0.1}]}, {"of": "Backwards from the path's end over the saddle.", "rates": [{"celsius": 100, "log10_per_second": {"r²SCAN+rVV10": 3.7, "HSE06-D3(BJ)": 0.3, "rev-vdW-DF2": 6.3, "RPBE": 7.1}, "spread_in_decades": 6.0}, {"celsius": 200, "log10_per_second": {"r²SCAN+rVV10": 5.7, "HSE06-D3(BJ)": 3.0, "rev-vdW-DF2": 7.8, "RPBE": 8.5}, "spread_in_decades": 4.8}, {"celsius": 300, "log10_per_second": {"r²SCAN+rVV10": 7.1, "HSE06-D3(BJ)": 4.8, "rev-vdW-DF2": 8.8, "RPBE": 9.3}, "spread_in_decades": 4.0}, {"celsius": 400, "log10_per_second": {"r²SCAN+rVV10": 8.0, "HSE06-D3(BJ)": 6.1, "rev-vdW-DF2": 9.5, "RPBE": 9.9}, "spread_in_decades": 3.4}]}]}, "notes": ["Where two minima follow each other on the path, the saddle between them wasn't located. They can differ in conformation or in bonding.", "HSE06-D3(BJ)'s values are less sure, since the program warned of the surface before the step, the path's start and intermediate 1 (dispersion reference change)."], "states": {"about": "All of these are r²SCAN+rVV10's, unless a key names another method. An atom's number is its place in the cell, and a bonded neighbour is any atom within about 1.3 times the sum of the covalent radii, which at a saddle can be a mere contact. Energies count from the surface before the step, with any arriving gas far away. An imaginary wavenumber is from DFT's curvature along a direction that the optimiser's model gave, so its size is a lower limit. Stiff vibrations are the harmonic ones above 1300 cm⁻¹, of the atoms around the reacting bonds alone. Atoms' moments are Hirshfeld's. A slab's gap and edges are those of the whole thin slab at its k-points, surface states and underside included, so they aren't the material's own. Where a molecule has no bound empty level, its LUMO is a state of its box. The dipole is the whole cell's, and is positive where its positive end is on top.", "in_order": [{"state": "the surface before the step", "is": "a minimum", "lengths_Å": {"Fe112–C116": 2.35, "Fe112–C117": 2.25}, "stiff_vibrations_per_cm": [1336, 1416, 1421, 3206, 3217, 3227, 3232], "bonded_neighbours_Å": {"Fe112": "O98 1.84, O104 2.25, C113 2.20, C114 2.25, C117 2.25, C115 2.34, C116 2.35", "C116": "H121 1.08, C115 1.41, C117 1.42, Fe112 2.35", "C117": "H122 1.08, C116 1.42, C113 1.43, Fe112 2.25"}, "bader_charges_e": {"Fe112": 1.25, "C116": -0.12, "C117": -0.18}, "moments_muB": {"cell": 4.0, "Fe112": 3.48, "O98": 0.13}, "gap_eV": {"r²SCAN+rVV10": 1.81, "HSE06-D3(BJ)": 3.98}, "band_edges_from_the_vacuum_eV": {"r²SCAN+rVV10": {"highest_filled": -4.85, "lowest_empty": -3.04}, "HSE06-D3(BJ)": {"highest_filled": -5.85, "lowest_empty": -1.86}}, "dipole_e_Å": 0.03}, {"state": "the arriving gas", "is": "a molecule of O₃", "bonded_neighbours_Å": {"O123": "O124 1.27", "O125": "O124 1.27"}, "bader_charges_e": {"O123": -0.1, "O125": -0.1}, "moments_muB": {"molecule": 0.0, "O123": 0.34, "O125": -0.34}, "homo_lumo_gap_eV": {"r²SCAN+rVV10": 2.37, "HSE06-D3(BJ)": 4.42}}, {"state": "the path's start", "is": "a minimum", "energy_eV": -0.77, "lengths_Å": {"C116–O123": 3.22, "C117–O125": 2.22, "Fe112–C116": 2.19, "Fe112–C117": 2.28}, "stiff_vibrations_per_cm": [1311, 1400, 1419, 3222, 3230, 3242, 3262], "bonded_neighbours_Å": {"Fe112": "O98 1.84, O104 2.13, C115 2.18, C116 2.19, C114 2.25, C117 2.28, C113 2.30", "C116": "H121 1.08, C115 1.41, C117 1.43, Fe112 2.19", "C117": "H122 1.08, C116 1.43, C113 1.44, Fe112 2.28", "O123": "O124 1.33", "O125": "O124 1.30"}, "bader_charges_e": {"Fe112": 1.28, "C116": -0.09, "C117": -0.03, "O123": -0.34, "O125": -0.25, "sum over the atoms from the gas": -0.49}, "moments_muB": {"cell": 4.0, "Fe112": 3.23, "O123": 0.31, "O124": 0.25, "O98": 0.13}, "gap_eV": {"r²SCAN+rVV10": 1.1, "HSE06-D3(BJ)": 2.09}, "dipole_e_Å": -0.06}, {"state": "intermediate 1", "is": "a minimum", "energy_eV": -0.94, "lengths_Å": {"C116–O123": 2.98, "C117–O125": 1.46, "Fe112–C116": 2.34, "Fe112–C117": 2.54}, "stiff_vibrations_per_cm": [1329, 1355, 1479, 3066, 3218, 3222, 3239], "bonded_neighbours_Å": {"Fe112": "O98 1.85, O104 2.18, C114 2.09, C113 2.12, C115 2.24, C116 2.34", "C116": "H121 1.08, C115 1.38, C117 1.51, Fe112 2.34", "C117": "H122 1.09, O125 1.46, C116 1.51, C113 1.51", "O123": "O124 1.27", "O125": "C117 1.46, O124 1.54"}, "bader_charges_e": {"Fe112": 1.19, "C116": -0.12, "C117": 0.44, "O123": -0.2, "O125": -0.53, "sum over the atoms from the gas": -0.68}, "moments_muB": {"cell": 4.0, "Fe112": 3.09, "O123": 0.5, "O124": 0.34, "O98": 0.11}, "gap_eV": {"r²SCAN+rVV10": 0.35, "HSE06-D3(BJ)": 1.51}, "dipole_e_Å": -0.02}, {"state": "the saddle", "is": "a saddle", "energy_eV": -0.65, "lengths_Å": {"C116–O123": 2.12, "C117–O125": 1.46, "Fe112–C116": 2.61, "Fe112–C117": 2.68}, "angles_deg": {"Fe112–C116–O123": 163, "Fe112–C117–O125": 155}, "imaginary_wavenumber_per_cm": 332, "stiff_vibrations_per_cm": [1308, 1359, 1420, 3062, 3212, 3233, 3267], "bonded_neighbours_Å": {"Fe112": "O98 1.86, O104 2.14, C114 2.07, C113 2.10, C115 2.29", "C116": "H121 1.08, C115 1.39, C117 1.52", "C117": "H122 1.09, O125 1.46, C113 1.52, C116 1.52", "O123": "O124 1.33", "O125": "C117 1.46, O124 1.48"}, "bader_charges_e": {"Fe112": 1.24, "C116": 0.01, "C117": 0.44, "O123": -0.33, "O125": -0.51, "sum over the atoms from the gas": -0.86}, "moments_muB": {"cell": 4.0, "Fe112": 3.36, "O123": 0.26, "O124": 0.14, "O98": 0.12}, "gap_eV": {"r²SCAN+rVV10": 0.88, "HSE06-D3(BJ)": 1.93}, "dipole_e_Å": -0.22}, {"state": "the path's end", "is": "a minimum", "energy_eV": -1.38, "lengths_Å": {"C116–O123": 1.45, "C117–O125": 1.44, "Fe112–C116": 2.82, "Fe112–C117": 2.79}, "stiff_vibrations_per_cm": [1314, 1331, 1341, 3055, 3067, 3196, 3241], "bonded_neighbours_Å": {"Fe112": "O98 1.88, O104 2.15, C114 2.04, C113 2.09, C115 2.25", "C116": "H121 1.09, O123 1.45, C115 1.50, C117 1.57", "C117": "H122 1.09, O125 1.44, C113 1.51, C116 1.57", "O123": "C116 1.45, O124 1.47", "O125": "O124 1.43, C117 1.44"}, "bader_charges_e": {"Fe112": 1.24, "C116": 0.45, "C117": 0.46, "O123": -0.57, "O125": -0.51, "sum over the atoms from the gas": -1.13}, "moments_muB": {"cell": 4.0, "Fe112": 3.47, "C115": 0.17, "O98": 0.11}, "gap_eV": {"r²SCAN+rVV10": 1.46, "HSE06-D3(BJ)": 2.95}, "dipole_e_Å": -0.2}]}, "structures": {"about": "Positions in Å of the reacting groups and the atoms that hold them, with the vacuum along +z. The slab is periodic in its plane, so two bonded atoms may be printed a cell apart. The minima and saddles are r²SCAN+rVV10's.", "the path's start": "O98 1.54 11.45 13.72; O104 4.68 11.61 14.18; Fe112 2.82 10.86 14.91; C113 1.75 10.53 16.91; C114 3.12 10.55 17.12; C115 3.71 9.48 16.34; C116 2.68 8.81 15.66; C117 1.45 9.43 16.04; H121 2.79 7.94 15.03; H122 0.50 9.27 15.55; O123 0.86 6.22 16.20; O124 0.07 7.07 16.84; O125 0.70 7.97 17.53", "the saddle": "O98 1.47 11.48 13.68; O104 4.66 11.54 14.20; Fe112 2.74 10.98 14.95; C113 1.96 10.57 16.86; C114 3.09 9.76 16.59; C115 2.75 8.78 15.59; C116 1.37 8.81 15.39; C117 0.75 9.83 16.33; H121 0.87 8.44 14.52; H122 -0.02 10.45 15.86; O123 0.36 7.21 16.35; O124 -0.57 8.01 16.86; O125 0.16 9.14 17.47", "the path's end": "O98 1.44 11.46 13.71; O104 4.68 11.47 14.16; Fe112 2.76 10.92 14.94; C113 2.18 10.42 16.89; C114 3.14 9.49 16.34; C115 2.52 8.72 15.33; C116 1.03 8.77 15.51; C117 0.81 9.85 16.63; H121 0.44 8.96 14.61; H122 0.02 10.56 16.39; O123 0.57 7.54 16.11; O124 -0.37 8.02 17.13; O125 0.41 9.04 17.75"}, "notes_on_the_results": {"doubts": ["In the adsorbed state ozone has already gained about half an electron, and a moment of 0.6 μB.", "One of the potential's lowest adsorbed complexes reacted as DFT relaxed it, by this step or another, so there may be a way with no barrier, or a deeper well before the saddle."]}, "run_times": ["search for the lowest product with the learned potential PET-MAD and D3(BJ), 2 runs (125 to 133 atoms): 450 to 893 s each on 16 vCPUs (AMD EPYC, Intel Xeon).", "first guesses at the step's saddles with the learned potential PET-MAD and D3(BJ), 2 runs (125 to 133 atoms): 434 to 702 s each on 16 vCPUs (AMD EPYC).", "relaxations with a learned potential, and not DFT, 3 runs (122 to 125 atoms): 23 to 39 s each on one shared H100.", "checks of the proposed structures with the learned potential PET-MAD and D3(BJ), 3 runs (125 to 133 atoms): 37 to 431 s each on 8 vCPUs (AMD EPYC, Intel Xeon).", "r²SCAN+rVV10 relaxation in our DFT code, with the learned potential PET-MAD choosing the steps, 23 runs (112 to 125 atoms): 32 to 2,315 s each on 16 vCPUs (AMD EPYC, Intel Xeon).", "r²SCAN+rVV10 single point in our DFT code, with a search for lower electronic states, 27 runs (112 to 125 atoms): 43 to 1,296 s each on 16 vCPUs (AMD EPYC, AMD EPYC 9755, Intel Xeon, Intel Xeon 6975P-C, Intel Xeon Platinum 8375C).", "r²SCAN+rVV10 relaxation of a molecule in our DFT code, with the learned potential PET-MAD choosing the steps, 3 runs (3 to 21 atoms): 18 to 92 s each on 8 vCPUs (AMD EPYC, Intel Xeon).", "r²SCAN+rVV10 single point of a molecule in our DFT code, with a search for lower electronic states, 3 runs (3 to 21 atoms): 31 to 186 s each on 8 vCPUs (AMD EPYC, Intel Xeon).", "search for the step's paths with the learned potential PET-MAD and D3(BJ) (125 atoms): 2,574 s on 16 vCPUs (Intel Xeon).", "searches for saddles and their ends with a learned potential, and not DFT, 3 runs (125 atoms): 17 to 118 s each on one shared H100.", "turning groups about their bonds, with no energies: 2 s on 4 vCPUs (Intel Xeon).", "r²SCAN+rVV10 search for saddles and their ends in our DFT code, with the learned potential PET-MAD choosing the steps (125 atoms): 17,790 s on 16 vCPUs (Intel Xeon).", "rev-vdW-DF2 single point in our DFT code, with a search for lower electronic states, 3 runs (122 to 125 atoms): 129 to 200 s each on 16 vCPUs (Intel Xeon).", "RPBE single point in our DFT code, with a search for lower electronic states, 3 runs (122 to 125 atoms): 82 to 375 s each on 16 vCPUs (Intel Xeon).", "HSE06-D3(BJ) single point in our DFT code, with a search for lower electronic states, 3 runs (122 to 125 atoms): 21 to 31 s each on one H100.", "ωB97M-V single point in our DFT code, with a search for lower electronic states (125 atoms): 83 s on one H100.", "rev-vdW-DF2 single point of a molecule in our DFT code, with a search for lower electronic states (3 atoms): 19 s on 8 vCPUs (AMD EPYC).", "RPBE single point of a molecule in our DFT code, with a search for lower electronic states (3 atoms): 10 s on 8 vCPUs (AMD EPYC).", "HSE06-D3(BJ) single point of a molecule in our DFT code, with a search for lower electronic states (3 atoms): 12 s on 8 vCPUs (AMD EPYC).", "rev-vdW-DF2 single points on 3 structures in our DFT code, with a search for lower electronic states (125 atoms): 321 s on 16 vCPUs (AMD EPYC).", "RPBE single points on 3 structures in our DFT code, with a search for lower electronic states (125 atoms): 584 s on 16 vCPUs (Intel Xeon).", "HSE06-D3(BJ) single points on 3 structures in our DFT code, with a search for lower electronic states (125 atoms): 86 s on one H100.", "r²SCAN+rVV10 force constants by finite differences in our DFT code, 5 runs (122 to 125 atoms): 1,981 to 2,784 s each on 16 vCPUs (Intel Xeon, Intel Xeon 6975P-C).", "r²SCAN+rVV10 force constants by finite differences in our DFT code (3 atoms): 103 s on 8 vCPUs (AMD EPYC)."]}